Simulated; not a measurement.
{"formula": "CdAl4Sb4S", "space_group": "R3m", "property": "point defect", "of": {"defect": "Fe on Al's site", "site": ["Al", "3a", 0, 0, 0.3936]}, "method": {"name": "r²SCAN+rVV10 supercell at one k-point, searched from several starting structures in PBEsol, corrected for its size, and set against HSE06's band edges", "program": "VASP 6.6.1, with our DFT code for the band edges and the permittivity, and pydefect 0.10.1 for the correction", "known_error": "Twenty-nine levels of Ti to Cu, nearly all in tetrahedral semiconductors, were 0.2 eV from measured ones on average, but both in gaps of over 3.5 eV were 0.8 too high; formation energies were 0.5 eV off for Schottky and Frenkel pairs, nearly all in halides, and a like calculation of neutral oxygen vacancies was 0.8 eV off."}, "notes": ["Charges from +3 to −3 were calculated, in a supercell of 70 atoms whose images lie 11.4 Å apart. There, at one mean-value k-point, away from Γ, VASP relaxed 39 defect structures with PBEsol, and then, with r²SCAN+rVV10, the best at each charge that the defect held. A relaxation stops, often at its first step in the second functional, once it is predicted to gain under 4 meV more in the first or 8 meV in the second, and that gain is counted. One that runs out of steps may have up to 50 meV left. The size correction (after Kumagai and Oba) uses a static permittivity of 11.3. Of three sites it is on the one that is lowest at a charge of −1, by 0.15 and 0.26 eV in PBEsol. Its other charges were started only there, and on another site its levels may differ. Of the four sites that Al has, only three were calculated.", "Where Fe has a partly filled d or f shell, its levels are less sure, since r²SCAN misplaces such a shell.", "Only the nearest neighbours are listed, so longer bonds may be left out.", "The remaining notes are on the crystal's structure and ground state.", "Without spin–orbit coupling, a narrow gap in r²SCAN+rVV10 of a compound of Sb, Te, Hg or Tl can be too wide as well as too narrow.", "With spin–orbit coupling a gap in r²SCAN+rVV10 is usually too narrow, so it needn't be nearer the real one than the gap without."], "caution": "Some of these results are doubtful; see the notes after them.", "structure": {"cell": {"a": 4.325, "c": 52.529}, "sites": [["Cd", "3a", 0, 0, 0], ["Al", "3a", 0, 0, 0.1961], ["Al", "3a", 0, 0, 0.3936], ["Al", "3a", 0, 0, 0.5973], ["Al", "3a", 0, 0, 0.7948], ["Sb", "3a", 0, 0, 0.1452], ["Sb", "3a", 0, 0, 0.5465], ["Sb", "3a", 0, 0, 0.744], ["Sb", "3a", 0, 0, 0.9475], ["S", "3a", 0, 0, 0.3504]], "relaxed_in": "r²SCAN+rVV10", "starting_structure": "a calculated one, made by putting other elements into a structure from the Materials Project or the Crystallography Open Database and relaxing it with the learned potential PET-OMat"}, "values": {"host_band_gap_eV": 1.34, "stable_charges": [0, -1], "transition_levels": [{"charges": "0/-1", "above_valence_band_eV": 0.58, "below_conduction_band_eV": 0.76}], "formation_energy_with_fermi_level_at_valence_band_top_eV": {"0": 1.74, "-1": 2.32, "-2": 3.98}, "formation_energy_with_fermi_level_in_mid_gap_eV": 1.65, "growth_for_these_energies": {"favours_the_defect": "most", "chemical_potentials_from_elements_at_0_K_eV": {"Fe": -0.18, "Al": -0.31}, "in_equilibrium_with": ["the phases into which the crystal would decompose, in its place", "elemental Cd", "solid AlSb from the Materials Project", "solid CdSb from the Materials Project", "solid Fe₂Al from Alexandria"]}, "unpaired_electrons": {"0": 5, "-1": 4}, "capture_of_a_carrier": {"charge_before": 0, "captures": "electron", "zero_phonon_line_eV": 0.76, "relaxation_energy_eV": 0.13, "mean_phonon_energy_meV": 36, "huang_rhys_factor": 3.7, "classical_barrier_to_nonradiative_capture_eV": 0.76, "emission_peak_if_radiative_eV": 0.63, "emission_width_at_300_K_eV": 0.21}}, "ground_state": {"method": "r²SCAN+rVV10", "program": "our DFT code", "energy_above_hull_meV_per_atom": 16, "magnetic_order": "none"}, "notes_on_the_results": {"notes": ["Aligned by the mean electrostatic potential, HSE06's valence-band top lies 0.20 eV below r²SCAN+rVV10's, and its conduction-band bottom 0.18 eV above r²SCAN+rVV10's, whose gap is 0.97 eV with the supercell's settings. These values leave out spin–orbit coupling, which narrows the ground state's gap by 0.20 eV. Unless it is said below, a deep level stays put while those edges move, so its depth changes by that edge's shift.", "At a charge of −1, with four unpaired electrons and 94% of the atoms' spin on one Fe, it has 1 S at 2.24 Å and 3 Sb at 2.63 Å, where Al had 1 S at 2.27 Å and 3 Sb at 2.65 Å. At a charge of 0, with five unpaired electrons and 86% of the atoms' spin on one Fe, it has 1 S at 2.23 Å and 3 Sb at 2.63 Å, where Al had 1 S at 2.27 Å and 3 Sb at 2.65 Å.", "These energies put the crystal 16 meV per atom above its competing phases of other formulas, which is within the functional's error, so it is taken as level with them, which narrows the chemical potentials' range or fixes them.", "At a charge of 0 the defect can capture an electron from the conduction-band bottom, which frees 0.76 eV. The atoms then move, by 1.4 amu^½ Å in mass-weighted distance, and give 0.13 eV to phonons, so the emission peaks at 0.63 eV. Of that relaxation, 0.04 eV is the correction for the cell's size, mostly for the ions' polarisation beyond it. The motion and its forces are only those within the cell. By the forces that set off that motion, the phonons' mean energy is 36 meV, and so the Huang–Rhys factor is 3.7. That makes the band 0.16 eV wide at half its height in the cold, and 0.21 eV at 300 K. The two states' parabolas cross 0.76 eV up, which is the classical barrier to capture without light. Any error in HSE06's gap passes into these energies. Stiff modes rule the phonons' mean energy, so the Huang–Rhys factor is a lower bound. This isn't the light of a transition within Fe's own d or f shells, which wasn't calculated. In our tests in GaN, this method's emission peaks were 0.15 to 0.9 eV too low.", "With the Fermi level at the valence-band top, the formation energy is 6.33 eV at a charge of −3. By these runs that charge is never stable, and in a larger cell the defect may not keep it."]}, "run_times": {"this_property": ["Our DFT code, r²SCAN single point, 2 runs (10 atoms): 10 s (49 k-points) and 15 s (169 k-points) on 4 vCPUs (AMD EPYC).", "Our DFT code, r²SCAN single point with band energies, 2 runs (10 atoms, 49 k-points): 8 s (bands at 3 k-points) and 13 s (bands at 28 k-points) on 4 vCPUs (AMD EPYC).", "Our DFT code, HSE06 single point (10 atoms, 64 k-points): 55 s on 16 vCPUs (Intel Xeon).", "Our DFT code, r²SCAN single point with band energies (10 atoms, 100 k-points, bands at 4 k-points): 16 s on 4 vCPUs (Intel Xeon Platinum 8124M).", "Our DFT code, r²SCAN DFPT Γ-point phonons, permittivity and Born charges with their ground state (10 atoms, 100 k-points, 200-point k-mesh for the density and further k-points of its own for the field's response): 5.7 min on 4 vCPUs (Intel Xeon 6975P-C).", "pydefect, finite-size charge corrections, 43 runs: 1 to 5 s each on 4 vCPUs, summing to 1.9 min.", "Its runs, timed or not, include those on the perfect crystal, and any on an element, but not those behind its hull of competing phases."]}}